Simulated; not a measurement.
{"formula": "YMnPdSi2", "space_group": "I-4m2", "property": "relaxed structure and formation energy", "method": {"name": "r²SCAN", "program": "dft", "known_error": "On magnetic metals in our tests, it missed measured formation enthalpies by 0.08 eV per atom and volumes by 2% on average. Its competing phases and elements may have used any of our builds. Put on one zero, their energies agreed within 0.13 meV per atom in nine of ten, but about one magnetic run in fifty ended in another state."}, "notes": ["A learned potential took the relaxation's first steps, and DFT finished it. No distortion of lower symmetry was looked for, except any that an order of spins or orbitals brings, so the crystal may be unstable against one.", "The hull is built from a list of measured and predicted phases of these elements, in the same method. Most of those were relaxed by a learned potential and then loosely by DFT, which in a few left the potential's cell as it was.", "In our tests the cohesive energies of 22 transition metals missed by 0.4 eV per atom on average, and a compound carries its elements' errors in proportion.", "The states at the Fermi level are averaged over about 0.1 eV.", "Our list of phases has no other structure of this formula, so none was compared.", "r²SCAN can give a metal moments that are too large, or that the real one lacks, and can choose the wrong order."], "caution": "Some of these results are doubtful; see the notes after them.", "values": {"formation_energy_eV_per_atom": -0.83, "energy_above_hull_meV_per_atom": 0, "cohesive_energy_eV_per_atom": 4.99, "band_gap_eV": 0.0, "states_at_fermi_level_per_eV_per_atom": 0.31, "unenhanced_sommerfeld_coefficient_mJ_per_K2_per_mol_of_atoms": 0.74, "density_g_per_cm3": 6.0, "volume_Å3_per_atom": 16.97, "magnetic_order": "antiferromagnetic", "kind_of_order_is_decided_in_this_method": true, "net_moment_μB_per_formula_unit": 0.0, "dimensions_of_bonding": 3, "is_polar": false, "nearest_neighbours_Å": {"Si–Si": 2.34, "Mn–Si": 2.47, "Pd–Si": 2.47, "Y–Si": 3.09}, "neighbours": {"Y": "8 Si at 3.09 Å, 4 Mn at 3.29 Å and 4 Pd at 3.29 Å", "Mn": "4 Si at 2.47 Å, 4 Pd at 2.86 Å and 4 Y at 3.29 Å", "Pd": "4 Si at 2.47 Å, 4 Mn at 2.86 Å and 4 Y at 3.29 Å", "Si": "1 Si at 2.34 Å, 2 Mn at 2.47 Å, 2 Pd at 2.47 Å and 4 Y at 3.09 Å"}, "lowest_mixture_of_other_formulas": [{"formula": "Y2MnPd3Si4", "space_group": "P-4m2", "share_of_atoms": 0.667, "formation_energy_eV_per_atom": -0.896, "structure_is_from": "our own calculations"}, {"formula": "YMn2Si2", "space_group": "I4/mmm", "share_of_atoms": 0.333, "formation_energy_eV_per_atom": -0.631, "structure_is_from": "the Materials Project"}], "energy_above_that_mixture_meV_per_atom": -23}, "structure": {"cell": {"a": 4.039, "c": 10.401}, "sites": [["Y", "2a", 0, 0, 0], ["Mn", "2c", 0, 0.5, 0.25], ["Pd", "2d", 0, 0.5, 0.75], ["Si", "4e", 0, 0, 0.3873]], "relaxed_in": "r²SCAN", "before_relaxation": {"source": "a calculated one from the Open Quantum Materials Database", "space_group": "I-4m2", "cell": {"a": 4.056, "c": 9.85}, "sites": [["Y", "2a", 0, 0, 0], ["Mn", "2c", 0, 0.5, 0.25], ["Pd", "2d", 0, 0.5, 0.75], ["Si", "4e", 0, 0, 0.3762]]}}, "notes_on_the_results": {"notes": ["The formation energy is relative to hcp Y (ferromagnetic in r²SCAN, unlike the real metal; the moments lower that metal by about 40 meV per Y atom), antiferromagnetic δ-Mn (lower in r²SCAN than its usual form), fcc Pd (ferromagnetic in r²SCAN, unlike the real metal; the moments lower that metal by about 10 meV per Pd atom) and diamond Si.", "In its magnetic order, a distortion strains the crystal by up to 0.5%, which is averaged out in the structure that is given."]}, "run_times": {"relaxation_and_ground_state": ["The learned potential PET-OMat, first guess at the structure, which DFT may not use (5 atoms): 11 s on 4 vCPUs (AMD EPYC).", "r²SCAN single point, 8 runs (spin-polarised): from 7 s (5 atoms, 128 k-points) to 20 s (5 atoms, 1,125 k-points) on 4 vCPUs (AMD EPYC), summing to 99 s.", "r²SCAN single point, 7 runs (spin-polarised): from 11 s (10 atoms, 288 k-points, light settings) to 43 s (20 atoms, 288 k-points) on 16 vCPUs (AMD EPYC), summing to 2.9 min.", "r²SCAN relaxation (5 atoms, 512 k-points, spin-polarised, 6 steps): 24 s on 4 vCPUs (AMD EPYC).", "r²SCAN relaxation, 2 runs (spin-polarised, 6 steps): 20 s (10 atoms, 240 k-points) and 47 s (20 atoms, 120 k-points) on 16 vCPUs (AMD EPYC).", "r²SCAN single point with band energies (20 atoms, 288 k-points, bands at 145 k-points, spin-polarised): 55 s on 16 vCPUs (AMD EPYC).", "Together these used 88 vCPU-minutes."]}}